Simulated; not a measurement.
{"formula": "La6CoPt2Br3", "space_group": "C2/m", "property": "magnetic ground state among collinear orders", "method": {"name": "r²SCAN+rVV10", "program": "dft", "known_error": "On metals of V to Ni other than oxides and halides in our tests, it told rightly whether a magnet has a net moment or is an antiferromagnet in 82 of 96, made strong magnets' net moments 14% too large on average, and gave moments to 13 of 22 that have no magnetic order. Its competing phases and elements may have used any of our builds. Put on one zero, their energies agreed within 0.13 meV per atom in nine of ten, but about one magnetic run in fifty ended in another state."}, "notes": ["The moments are spins alone, and a site's is that within a sphere whose radius is about 0.4 of its atom's shortest bond.", "A label such as La1 counts that element's sites, in the structure's order.", "The values with spin–orbit coupling rest on a further run, with no atom moved and the spins started along c. All the others leave it out.", "The polarisation is averaged over about 0.1 eV.", "Moments that are too large can reverse the polarisation's sign, as they do in iron.", "In our tests, without rVV10, r²SCAN made most magnetic metals' net moments too large, a few by over half. A weak moment can be several times too large, and even a large one may not be real."], "caution": "Some of these results are doubtful; see the notes after them.", "values": {"magnetic_order": "ferromagnetic", "kind_of_order_is_decided_in_this_method": false, "net_moment_μB_per_formula_unit": 0.47, "magnetisation_T": 0.015, "site_moments_μB": {"La1": 0.04, "La2": 0.04, "Co": -0.31}, "spin_polarisation_at_fermi_level_percent": 0, "with_spin_orbit": {"sizes_of_spin_moments_μB": {"Co": 0.3}, "net_spin_moment_μB_per_formula_unit": 0.52}, "without_it_on_the_same_k_points": {"sizes_of_spin_moments_μB": {"Co": 0.35}, "net_spin_moment_μB_per_formula_unit": 0.39}, "list_of_orders": [{"order": "parallel spins", "energy_meV_per_magnetic_atom": 0}, {"order": "spins opposed in none of the Co–Co pairs at 7.26 Å and all at 8.12 Å", "energy_meV_per_magnetic_atom": 1.3}, {"order": "spins opposed in 2/3 of the Co–Co pairs at 7.26 Å and none at 8.12 Å (0.2 μB on Co)", "energy_meV_per_magnetic_atom": 4.7}, {"order": "spins opposed in 2/3 of the Co–Co pairs at 7.26 Å and all at 8.12 Å", "energy_meV_per_magnetic_atom": 5.2}]}, "structure": {"cell": {"a": 7.257, "b": 12.587, "c": 8.121, "beta": 107.3}, "sites": [["La", "4i", 0.2513, 0, 0.8024], ["La", "8j", 0.2245, 0.1586, 0.1978], ["Co", "2a", 0, 0, 0], ["Pt", "4g", 0, 0.3332, 0], ["Br", "2d", 0, 0.5, 0.5], ["Br", "4h", 0, 0.1657, 0.5]], "relaxed_in": "r²SCAN+rVV10", "starting_structure": "a calculated one from the Alexandria database"}, "ground_state": {"method": "r²SCAN+rVV10", "program": "dft", "energy_above_hull_meV_per_atom": 1}, "notes_on_the_results": {"notes": ["By their coarse meshes of k-points, the list's energies can be several meV off.", "The magnetic order is undecided, since the lowest states are too close to rank with confidence. One of them has opposed spins and no net moment, and the values are for another. The opposed moments on Co are too small to count in the order's name, and over 0.5 μB they would make it ferrimagnetic. DFT often gives a metal weak moments that the real one lacks, so this one's may not be real.", "This is the lowest state found from seven collinear starts. The list's distances and energies, per Co, are from rougher runs with fewer k-points, on the structure relaxed from parallel spins. With the full k-points, and relaxed only where that promised a gain, the best other state lies 1.4 meV per Co higher. The list leaves out further states, from +10.4 up."]}}